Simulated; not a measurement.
{"formula": "Fe2As", "space_group": "F-43m", "property": "magnetocrystalline anisotropy and orbital moments", "method": {"name": "r²SCAN with spin–orbit coupling, in the projected form, by second variation, summed by tetrahedra", "program": "dft", "known_error": "On 20 ferromagnetic metals in our tests, given their measured structures and orders, it had the measured easy direction for 16 and the anisotropy constant within a factor of two for 10, but another order can reverse its sign. r²SCAN has no unique form for spins that can tilt. On 60 random magnets with small cells, in the DFT code but with smearing, older PAW data and coarser k-meshes, the spin–orbit part in its multicollinear form, which we trust less, differed from the projected form's by a median of 21%, and had the other sign for 6. In the projected form, second variation came within 10% of self-consistent runs for 56 of the 58 of those that had both."}, "notes": ["The anisotropy is for 0 K, and includes the dipolar energy. We haven't tested the orbital moments against measurements.", "The remaining notes are on the crystal's structure and ground state.", "r²SCAN puts the magnetic metals Cr, Fe and Co too low in energy beside many of their compounds, so one that has been made can seem unstable, most of all where that element is among its competing phases.", "r²SCAN can give a metal moments that are too large, or that the real one lacks, and can choose the wrong order."], "caution": "The crystal's structure or ground state is in some doubt; see the notes after the results.", "values": {"anisotropy_constant_MJ_per_m3": -0.47, "anisotropy_energy_meV_per_magnetic_atom": -0.063, "easy_plane_at_right_angles_to": "[1 −1 1]", "direction_is_clear_of_the_k_point_error": true, "orbital_moments_μB": {"spins along [1 −1 1]": {"Fe1": 0.054, "Fe2": 0.05, "As": -0.002}, "spins along [110]": {"Fe1": 0.056, "Fe2": 0.053, "As": 0.002}}}, "structure": {"cell": {"a": 5.554}, "sites": [["Fe", "4a", 0, 0, 0], ["Fe", "4c", 0.25, 0.25, 0.25], ["As", "4b", 0.5, 0.5, 0.5]], "relaxed_in": "r²SCAN", "starting_structure": "a calculated one from the Open Quantum Materials Database"}, "ground_state": {"method": "r²SCAN", "program": "dft", "energy_above_hull_meV_per_atom": 125, "magnetic_order": "antiferromagnetic"}, "notes_on_the_results": {"notes": ["In the calculated order, spins are opposed in 1/4 of the Fe1–Fe2 pairs at 2.41 Å. An element's sites are numbered as they come in the structure. The real crystal's pattern can be another.", "Spin–orbit coupling is added to the collinear state by second variation. In r²SCAN the spin moments within atomic spheres are Fe1 ±2.82, Fe2 ±2.09 μB.", "The spins lie in the plane at right angles to [1 −1 1]. Along [1 −1 1] they cost 0.063 meV per magnetic atom more, so K = −0.47 MJ/m³, to within about 0.03 from the k-points and how they are summed. The order has less symmetry than the crystal, and this is for the domain whose spins are reversed by the shortest step along [101] and kept by that along [011].", "In meV per magnetic atom, the energy along [110] less that along [1 −1 1] is made of +0.060 from spin–orbit coupling in second variation with smearing, −0.008 from removing the smearing and −0.114 from the dipolar fields between the atoms (without a sample's shape). Half the change in each element's spin–orbit energy is Fe +0.095, As −0.034. That splits what two elements cause together equally between them, and would add up to the first part if second order were exact.", "Orbital moments are means over a site's atoms, projected on orthogonalised (Löwdin) atomic orbitals, in second variation, and positive where parallel to the atom's spin.", "The dipolar part is summed over the spin density of the run without spin–orbit coupling. It leaves out each atom's field on itself, taking an atom to be all the points that lie nearest to it.", "In its projected form, r²SCAN sees the spin density only along the direction that is being tested, so a tilt of the spins away from that direction has no exchange field.", "The finest k-mesh has 4,000 points. The directions' energies are summed on it by tetrahedra, which have no smearing but converge more slowly with the k-mesh. The density, the spin and orbital moments and the elements' shares have a Gaussian smearing of 0.1 eV. The PAW data and the cutoff, of 561 eV, are the defaults of the DFT code.", "The remaining notes are on the crystal's structure and ground state.", "Another structure of this formula, a measured one (COD 1011298) in space group P4/nmm, lies 83 meV per atom below the crystal.", "In its magnetic order, a distortion strains the crystal by up to 1.4% and shifts atoms by up to 0.06 Å, which is averaged out in the structure that is given."]}, "run_times": {"this_property": ["r²SCAN single point (6 atoms, 500 k-points, spin-polarised): 18 s on 4 vCPUs (Intel Xeon).", "NumPy and SciPy, dipolar sum over the spin density: 2 s on 4 vCPUs (Intel Xeon).", "r²SCAN single point with force-theorem magnetic anisotropy, continued from the converged state (6 atoms, 500 k-points, 4,000-point k-mesh for the non-self-consistent bands, spin-polarised): 3.4 min on 4 vCPUs (Intel Xeon).", "Together these used 15 vCPU-minutes."]}}